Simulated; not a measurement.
{"material": "Ir(111) on Zr-ended SrZrO₃(101) (orthorhombic perovskite structure)", "family": "metal films on oxides and halides", "design": {"metal": "Ir(111)", "substrate": "SrZrO3(101):Zr"}, "interface": "Ir(111) on Zr-ended SrZrO₃(101) (orthorhombic perovskite structure)", "metal_structure": "fcc", "model": "A clean film on a clean face, at 0 K. It is strained to a common cell with at least six of its atoms to a layer, and never to a smaller one or a multiple of that, even where the two lattices match, so it usually meets the face at many different sites. The work of adhesion is the work to part them, or twice the metal's surface energy if that is less. The contact angle follows from it by the Young–Dupré equation.", "method": "r²SCAN+rVV10 with PAW at 450 eV, in the DFT code. The learned potential PET-MAD searched for the face's reconstruction and the film's placing, and DFT relaxed the lowest that it found, with the ceramic's lower half held and the film's outer layers rigid. There is no dipole correction. Each material's crystal and surface energy, and an insulator's band edges, were calculated once beforehand, and aren't among this design's timed runs.", "check_against_measurements": {"summary": "The work of adhesion was compared with published wetting, mostly read at second hand (Harding 1970, Ogino 1973, Li 1992, Gladkikh 2015, and others). Nearly all is of liquid drops, whose works were divided by 0.78, the median ratio of the liquids' measured tensions to the calculated surface energies. On 46 pairs, changes were 0.73 J/m² off, against 0.84 for predicting none, but changes of substrate alone were no better than predicting none, and Fe, Co and Ni on silica came out about 1 J/m² too low. So the least change is supported only for a change of metal. A single contact angle, fitted to all pairs, does better, at 0.60. Pairs that reacted in the laboratory were left out, though some are allowed here, such as Ti on MgO. The angle was not scored, and the height and the barrier are unchecked. Three pairs that were found later, on Y₂O₃ and BaTiO₃, were missed by 0.4 to 0.6 J/m², and leave those figures nearly as they are. Only 16 of the listed crystals were compared, so the rest are unchecked, as are films of Sb, Bi and compounds.", "properties": {"work of adhesion": {"bar": "missed, with an error in a change of 0.73 J/m² where at most 0.45 was allowed, and 73% of signs right where 80% were needed", "least_change_taken_as_resolved": "0.8 J/m²"}}, "failed": {"a work of adhesion's change between two substrates": "an error in a change of 0.68 J/m², against a bar of 0.45 and 0.60 for predicting no change"}}, "warnings": ["This face's ending names its highest atoms, or an ionic crystal's highest cation, which needn't make up its whole outer plane."], "work_of_adhesion_J_per_m2": 1.53, "work_to_part_J_per_m2": 1.53, "work_to_part_before_sides_relax_J_per_m2": 2.3, "work_to_part_by_PET_MAD_J_per_m2": 1.02, "given_back_as_sides_relax_J_per_m2": {"film": 0.2, "ceramic": 0.57}, "contact_angle_degrees": 118, "metal_surface_energy_J_per_m2": 2.91, "ceramic_surface_energy_mean_of_both_faces_J_per_m2": 1.44, "first_layer_above_highest_ceramic_atom_angstrom": 2.15, "first_layer_to_nearest_ceramic_atom": {"Ir–Sr": {"least_angstrom": 4.46, "mean_angstrom": 4.83, "film_atoms": 21, "film_atoms_near_the_least": 10, "near_means_within_angstrom": 0.35}, "Ir–O": {"least_angstrom": 2.07, "mean_angstrom": 2.83, "film_atoms": 21, "film_atoms_near_the_least": 8, "near_means_within_angstrom": 0.35}, "Ir–Zr": {"least_angstrom": 2.73, "mean_angstrom": 3.09, "film_atoms": 21, "film_atoms_near_the_least": 12, "near_means_within_angstrom": 0.35}}, "in_the_top_angstrom_of_a_cell_of_the_bare_face": "8 O and 4 Zr", "area_angstrom2": 134.3, "film_principal_strains": [0.0449, -0.0385], "angle_as_laid_between_film_shortest_in_plane_bond_and_face_shortest_repeat_degrees": 0.0, "k_mesh": [3, 2, 1], "electron_barrier_with_HSE06_edges_eV": 2.48, "ceramic_HSE06_gap_on_its_mesh_eV": 5.34, "barrier_range_over_the_middle_atoms_eV": 0.88, "barrier_definition": "The bulk's HSE06 conduction edge, lined up on the electrostatic potential at the slab's middle atoms, less the slab's r²SCAN+rVV10 Fermi level. The range is the span of those atoms' line-ups. That span is between single sites of a thin, relaxed slab, and isn't the mean's error. In 173 test designs the innermost atoms alone moved the mean by at most about 0.25 eV.", "bulk_HSE06_and_r2SCAN_edges_seconds_on_16_CPUs": 61, "crystals": ["SrZrO₃ is indexed in Pnma, with a = 5.824 Å, b = 8.187 Å, c = 5.776 Å, as DFT relaxed it. It started from the Crystallography Open Database's entry 1528398, which PET-MAD relaxed first."], "structure_relaxed_by_PET_MAD": {"cell_angstrom": [[0.0, 8.187, 0.0], [-16.406, 0.0, 0.0], [0.0, 0.0, 26.286]], "elements": ["Sr", "Sr", "Sr", "Sr", "O", "O", "O", "O", "O", "O", "O", "O", "Sr", "Sr", "Sr", "Sr", "O", "O", "O", "O", "O", "O", "O", "O", "Zr", "Zr", "Zr", "Zr", "Zr", "Zr", "Zr", "Zr", "O", "O", "O", "O", "O", "O", "O", "O", "Sr", "Sr", "Sr", "Sr", "O", "O", "O", "O", "O", "O", "O", "O", "Sr", "Sr", "Sr", "Sr", "O", "O", "O", "O", "O", "O", "O", "O", "Zr", "Zr", "Zr", "Zr", "Zr", "Zr", "Zr", "Zr", "O", "O", "O", "O", "O", "O", "O", "O", "Ir", "Ir", "Ir", "Ir", "Ir", "Ir", "Ir", "Ir", "Ir", "Ir", "Ir", "Ir", "Ir", "Ir", "Ir", "Ir", "Ir", "Ir", "Ir", "Ir", "Ir", "Ir", "Ir", "Ir", "Ir", "Ir", "Ir", "Ir", "Ir", "Ir", "Ir", "Ir", "Ir", "Ir", "Ir", "Ir", "Ir", "Ir", "Ir", "Ir", "Ir", "Ir", "Ir", "Ir", "Ir", "Ir", "Ir", "Ir", "Ir", "Ir", "Ir", "Ir", "Ir", "Ir", "Ir", "Ir", "Ir", "Ir", "Ir", "Ir", "Ir", "Ir", "Ir", "Ir", "Ir", "Ir", "Ir", "Ir", "Ir", "Ir", "Ir", "Ir", "Ir", "Ir", "Ir", "Ir", "Ir", "Ir", "Ir", "Ir", "Ir", "Ir", "Ir", "Ir"], "positions_angstrom": [[-2.002, 6.142, 5.512], [-10.205, 6.142, 5.512], [-6.499, 6.141, 5.531], [-14.701, 6.141, 5.531], [-3.818, 3.743, 5.502], [-12.02, 3.743, 5.502], [-3.817, 0.35, 5.502], [-12.02, 0.35, 5.502], [-0.202, 4.5, 5.5], [-8.404, 4.5, 5.5], [-0.201, 7.784, 5.501], [-8.404, 7.784, 5.501], [-5.771, 2.047, 5.718], [-13.973, 2.047, 5.718], [-1.976, 2.047, 5.717], [-10.179, 2.047, 5.717], [-7.9, 2.047, 7.051], [-16.103, 2.047, 7.051], [-6.089, 4.44, 7.231], [-14.292, 4.44, 7.231], [-6.089, 7.843, 7.231], [-14.292, 7.843, 7.231], [-3.619, 6.141, 7.321], [-11.822, 6.141, 7.321], [-8.147, 0.014, 7.489], [-16.35, 0.014, 7.489], [-8.147, 4.08, 7.488], [-16.35, 4.08, 7.488], [-4.026, 8.182, 7.489], [-12.229, 8.182, 7.489], [-4.026, 4.1, 7.489], [-12.229, 4.1, 7.489], [-4.418, 2.047, 7.766], [-12.62, 2.047, 7.766], [-1.981, 3.769, 7.832], [-10.184, 3.769, 7.832], [-1.981, 0.325, 7.832], [-10.184, 0.325, 7.832], [-0.16, 6.141, 7.92], [-8.363, 6.141, 7.92], [-6.204, 6.104, 9.442], [-14.386, 6.135, 9.523], [-2.097, 6.116, 9.584], [-10.288, 6.16, 9.546], [-7.758, 3.753, 9.571], [-16.003, 3.772, 9.607], [-7.785, 0.369, 9.587], [-15.984, 0.422, 9.633], [-4.353, 4.396, 9.619], [-12.575, 4.408, 9.6], [-4.372, 7.794, 9.647], [-12.551, 7.847, 9.607], [-1.799, 2.058, 9.72], [-10.084, 2.038, 9.694], [-5.996, 2.046, 9.759], [-14.181, 2.109, 9.728], [-3.891, 2.0, 11.094], [-12.217, 2.032, 11.195], [-1.963, 4.12, 11.221], [-10.153, 4.151, 10.972], [-1.957, 8.144, 11.206], [-10.152, 8.14, 11.034], [-8.0, 6.164, 11.134], [-16.378, 6.177, 11.025], [-3.989, 8.217, 11.61], [-12.13, 8.169, 11.593], [-8.177, -0.018, 11.588], [-16.32, -0.085, 11.614], [-8.206, 4.151, 11.556], [-16.337, 4.215, 11.627], [-4.004, 4.002, 11.61], [-12.106, 4.096, 11.592], [0.288, 2.138, 11.973], [-8.619, 2.071, 11.911], [-6.158, 3.748, 11.921], [-14.168, 4.389, 11.916], [-6.143, 0.456, 11.994], [-14.183, -0.428, 11.966], [-4.196, 6.048, 11.991], [-11.712, 6.124, 11.986], [-13.769, 12.643, 14.003], [-13.749, 7.343, 14.063], [-16.084, 5.623, 14.253], [-13.624, 10.005, 14.267], [-16.132, 8.289, 14.35], [-18.362, 6.848, 14.26], [-20.652, 5.429, 14.044], [-16.084, 10.962, 14.053], [-18.391, 9.55, 14.255], [-20.672, 8.058, 14.34], [-23.085, 6.411, 14.271], [-25.405, 4.901, 14.262], [-18.39, 12.274, 14.214], [-20.688, 10.744, 14.254], [-23.01, 9.128, 14.108], [-25.426, 7.584, 14.267], [-11.371, 6.056, 14.052], [-22.995, 11.953, 13.992], [-25.386, 10.377, 13.976], [-11.315, 8.809, 14.256], [-11.36, 11.442, 14.254], [-12.143, 12.843, 16.335], [-12.182, 7.338, 16.323], [-14.452, 5.836, 16.345], [-12.134, 10.101, 16.45], [-14.469, 8.573, 16.41], [-16.833, 6.956, 16.466], [-19.179, 5.423, 16.388], [-14.483, 11.304, 16.366], [-16.828, 9.726, 16.443], [-19.163, 8.164, 16.458], [-21.53, 6.592, 16.43], [-23.858, 5.016, 16.391], [-16.814, 12.422, 16.379], [-19.173, 10.895, 16.422], [-21.526, 9.342, 16.445], [-23.853, 7.793, 16.397], [-26.251, 6.199, 16.406], [-21.493, 12.099, 16.35], [-23.827, 10.511, 16.255], [-26.166, 8.971, 16.405], [-26.174, 11.657, 16.38], [-10.576, 4.822, 18.572], [-10.576, 7.551, 18.572], [-12.919, 5.992, 18.572], [-10.576, 10.28, 18.572], [-12.919, 8.721, 18.572], [-15.263, 7.161, 18.572], [-17.607, 5.602, 18.572], [-12.919, 11.45, 18.572], [-15.263, 9.89, 18.572], [-17.607, 8.331, 18.572], [-19.95, 6.771, 18.572], [-22.294, 5.212, 18.572], [-15.263, 12.619, 18.572], [-17.607, 11.06, 18.572], [-19.95, 9.5, 18.572], [-22.294, 7.941, 18.572], [-24.638, 6.381, 18.572], [-19.95, 12.23, 18.572], [-22.294, 10.67, 18.572], [-24.638, 9.11, 18.572], [-24.638, 11.84, 18.572], [-13.701, 12.749, 20.786], [-13.701, 7.291, 20.786], [-16.044, 5.732, 20.786], [-13.701, 10.02, 20.786], [-16.044, 8.461, 20.786], [-18.388, 6.901, 20.786], [-20.732, 5.342, 20.786], [-16.044, 11.19, 20.786], [-18.388, 9.63, 20.786], [-20.732, 8.071, 20.786], [-23.075, 6.511, 20.786], [-25.419, 4.952, 20.786], [-18.388, 12.36, 20.786], [-20.732, 10.8, 20.786], [-23.075, 9.24, 20.786], [-25.419, 7.681, 20.786], [-11.357, 6.121, 20.786], [-23.075, 11.97, 20.786], [-25.419, 10.41, 20.786], [-11.357, 8.851, 20.786], [-11.357, 11.58, 20.786]]}, "structure_relaxed_by_DFT": {"cell_angstrom": [[0.0, 8.187, 0.0], [-16.406, 0.0, 0.0], [0.0, 0.0, 26.286]], "elements": ["Sr", "Sr", "Sr", "Sr", "O", "O", "O", "O", "O", "O", "O", "O", "Sr", "Sr", "Sr", "Sr", "O", "O", "O", "O", "O", "O", "O", "O", "Zr", "Zr", "Zr", "Zr", "Zr", "Zr", "Zr", "Zr", "O", "O", "O", "O", "O", "O", "O", "O", "Sr", "Sr", "Sr", "Sr", "O", "O", "O", "O", "O", "O", "O", "O", "Sr", "Sr", "Sr", "Sr", "O", "O", "O", "O", "O", "O", "O", "O", "Zr", "Zr", "Zr", "Zr", "Zr", "Zr", "Zr", "Zr", "O", "O", "O", "O", "O", "O", "O", "O", "Ir", "Ir", "Ir", "Ir", "Ir", "Ir", "Ir", "Ir", "Ir", "Ir", "Ir", "Ir", "Ir", "Ir", "Ir", "Ir", "Ir", "Ir", "Ir", "Ir", "Ir", "Ir", "Ir", "Ir", "Ir", "Ir", "Ir", "Ir", "Ir", "Ir", "Ir", "Ir", "Ir", "Ir", "Ir", "Ir", "Ir", "Ir", "Ir", "Ir", "Ir", "Ir", "Ir", "Ir", "Ir", "Ir", "Ir", "Ir", "Ir", "Ir", "Ir", "Ir", "Ir", "Ir", "Ir", "Ir", "Ir", "Ir", "Ir", "Ir", "Ir", "Ir", "Ir", "Ir", "Ir", "Ir", "Ir", "Ir", "Ir", "Ir", "Ir", "Ir", "Ir", "Ir", "Ir", "Ir", "Ir", "Ir", "Ir", "Ir", "Ir", "Ir", "Ir", "Ir"], "positions_angstrom": [[-2.002, 6.142, 5.512], [-10.205, 6.142, 5.512], [-6.499, 6.141, 5.531], [-14.701, 6.141, 5.531], [-3.818, 3.743, 5.502], [-12.02, 3.743, 5.502], [-3.817, 0.35, 5.502], [-12.02, 0.35, 5.502], [-0.202, 4.5, 5.5], [-8.404, 4.5, 5.5], [-0.201, 7.784, 5.501], [-8.404, 7.784, 5.501], [-5.771, 2.047, 5.718], [-13.973, 2.047, 5.718], [-1.976, 2.047, 5.717], [-10.179, 2.047, 5.717], [-7.9, 2.047, 7.051], [-16.103, 2.047, 7.051], [-6.089, 4.44, 7.231], [-14.292, 4.44, 7.231], [-6.089, 7.843, 7.231], [-14.292, 7.843, 7.231], [-3.619, 6.141, 7.321], [-11.822, 6.141, 7.321], [-8.147, 0.014, 7.489], [-16.35, 0.014, 7.489], [-8.147, 4.08, 7.488], [-16.35, 4.08, 7.488], [-4.026, 8.182, 7.489], [-12.229, 8.182, 7.489], [-4.026, 4.1, 7.489], [-12.229, 4.1, 7.489], [-4.418, 2.047, 7.766], [-12.62, 2.047, 7.766], [-1.981, 3.769, 7.832], [-10.184, 3.769, 7.832], [-1.981, 0.325, 7.832], [-10.184, 0.325, 7.832], [-0.16, 6.141, 7.92], [-8.363, 6.141, 7.92], [-6.197, 6.097, 9.421], [-14.383, 6.142, 9.483], [-2.106, 6.111, 9.581], [-10.304, 6.161, 9.499], [-7.758, 3.726, 9.568], [-16.01, 3.769, 9.611], [-7.785, 0.387, 9.581], [-15.978, 0.439, 9.625], [-4.345, 4.398, 9.62], [-12.586, 4.43, 9.591], [-4.379, 7.773, 9.637], [-12.565, 7.832, 9.596], [-1.785, 2.064, 9.728], [-10.059, 2.038, 9.662], [-6.004, 2.039, 9.737], [-14.182, 2.117, 9.713], [-3.903, 1.994, 11.061], [-12.201, 2.037, 11.146], [-1.965, 4.124, 11.31], [-10.155, 4.157, 10.907], [-1.962, 8.134, 11.217], [-10.155, 8.134, 10.96], [-7.996, 6.16, 11.091], [-16.364, 6.18, 10.982], [-4.005, 8.215, 11.577], [-12.108, 8.186, 11.557], [-8.201, -0.037, 11.558], [-16.308, -0.086, 11.578], [-8.226, 4.161, 11.527], [-16.309, 4.229, 11.613], [-4.034, 3.989, 11.6], [-12.085, 4.089, 11.556], [0.299, 2.149, 11.936], [-8.654, 2.072, 11.939], [-6.188, 3.736, 11.912], [-14.141, 4.394, 11.913], [-6.18, 0.485, 11.96], [-14.153, -0.444, 11.944], [-4.25, 6.035, 11.957], [-11.699, 6.126, 11.994], [-13.788, 12.643, 14.012], [-13.792, 7.312, 14.035], [-16.08, 5.649, 14.196], [-13.615, 10.009, 14.201], [-16.17, 8.264, 14.297], [-18.384, 6.817, 14.216], [-20.671, 5.445, 14.037], [-16.07, 10.928, 14.042], [-18.38, 9.572, 14.198], [-20.643, 8.061, 14.289], [-23.119, 6.391, 14.206], [-25.397, 4.911, 14.196], [-18.403, 12.265, 14.138], [-20.699, 10.703, 14.199], [-22.987, 9.116, 14.065], [-25.452, 7.557, 14.205], [-11.363, 6.064, 14.039], [-22.998, 11.924, 14.0], [-25.397, 10.343, 13.988], [-11.314, 8.817, 14.203], [-11.372, 11.44, 14.188], [-12.138, 12.85, 16.276], [-12.18, 7.352, 16.278], [-14.455, 5.848, 16.285], [-12.146, 10.094, 16.385], [-14.463, 8.588, 16.335], [-16.848, 6.944, 16.424], [-19.182, 5.422, 16.329], [-14.48, 11.309, 16.304], [-16.831, 9.72, 16.387], [-19.151, 8.176, 16.406], [-21.538, 6.592, 16.359], [-23.86, 5.023, 16.338], [-16.826, 12.42, 16.321], [-19.165, 10.907, 16.352], [-21.542, 9.331, 16.385], [-23.845, 7.791, 16.322], [-26.256, 6.192, 16.354], [-21.501, 12.091, 16.299], [-23.842, 10.508, 16.221], [-26.15, 8.99, 16.344], [-26.182, 11.67, 16.32], [-10.577, 4.826, 18.515], [-10.577, 7.555, 18.515], [-12.921, 5.995, 18.515], [-10.577, 10.284, 18.515], [-12.921, 8.724, 18.515], [-15.265, 7.165, 18.515], [-17.608, 5.605, 18.515], [-12.921, 11.454, 18.515], [-15.265, 9.894, 18.515], [-17.608, 8.334, 18.515], [-19.952, 6.775, 18.515], [-22.296, 5.216, 18.515], [-15.265, 12.623, 18.515], [-17.608, 11.064, 18.515], [-19.952, 9.504, 18.515], [-22.296, 7.945, 18.515], [-24.639, 6.385, 18.515], [-19.952, 12.233, 18.515], [-22.296, 10.674, 18.515], [-24.639, 9.114, 18.515], [-24.639, 11.844, 18.515], [-13.702, 12.753, 20.729], [-13.702, 7.295, 20.729], [-16.046, 5.735, 20.729], [-13.702, 10.024, 20.729], [-16.046, 8.464, 20.729], [-18.39, 6.905, 20.729], [-20.733, 5.345, 20.729], [-16.046, 11.194, 20.729], [-18.39, 9.634, 20.729], [-20.733, 8.075, 20.729], [-23.077, 6.515, 20.729], [-25.42, 4.956, 20.729], [-18.39, 12.363, 20.729], [-20.733, 10.804, 20.729], [-23.077, 9.244, 20.729], [-25.42, 7.685, 20.729], [-11.359, 6.125, 20.729], [-23.077, 11.973, 20.729], [-25.42, 10.414, 20.729], [-11.359, 8.854, 20.729], [-11.359, 11.584, 20.729]]}, "run_times": ["search of a film's placings with PET-MAD (164 atoms): 175 s on 16 vCPUs (AMD EPYC).", "r²SCAN+rVV10 relaxation of a slab, 5 runs (80 to 164 atoms): 86 to 669 s each on 16 vCPUs (AMD EPYC, Intel Xeon).", "r²SCAN+rVV10 levels of a slab (164 atoms): 250 s on 16 vCPUs (AMD EPYC)."]}